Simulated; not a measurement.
{"step": "Al(CH3)I* → Al(CH3)* + I*", "face": "Cu(111)", "about": "Part of a network of reactions for the thermal atomic layer deposition of Cu on itself. The slab was cut from the crystal at rev-vdW-DF2's lattice (a = 3.608 Å), and is 6.2 Å thick, with its lowest 50% of atoms held. In rev-vdW-DF2's tests of this slab with Cl, CO and an adatom, a finer k-mesh than the energies' moved an energy of adsorption by up to 0.02 eV (1.4%), a wider cell (where the site was the same) by 0.03 eV (2.2%), and more held layers by 0.04 eV (3.0%), where the percentages are of those energies' mean size.", "method": "Plane-wave PAW DFT in our DFT code. rev-vdW-DF2 made the structures and vibrations, from starts that learned potentials proposed, and r²SCAN+rVV10, optB88-vdW and RPBE are single points on those structures. optB88-vdW is close kin to rev-vdW-DF2, so their agreement shows little, and RPBE has no dispersion, so it binds large fragments too weakly. A star marks what is adsorbed. Each fragment is alone in its cell on a clean face, where a film that grows is crowded and rough. Energies are electronic, with no zero-point energy unless they say so. The slab is Cu64, with its lowest 32 atoms held, in a cell of 0.90 nm² by 22.5 Å, with a dipole correction. Its k-mesh is 2×2 shifted for structures and 4×4 shifted for energies, which are extrapolated from a Gaussian smearing of 0.2 eV. Each energy had a search for lower electronic states. rev-vdW-DF2's also tested for a magnet, and the other methods have spin only where it found one. Wavenumbers are with the slab held still, so by the reduced mass the stretch of a bond to one of its atoms is too low, by up to about half where that atom is much the lighter. Reactants and products are each at their lowest found, and apart, from runs that aren't among those timed here. Atoms count as bonded within 1.22 times the sum of their covalent radii plus 0.1 Å, and hollows of different stacking aren't told apart.", "search": "The learned potential PET-MAD began 18 scans and 40 guesses with the bonds half made, and refined the lowest, which it also tried at 24 other places. Another learned potential climbed from 32 copies of the lowest tops. DFT tried 2 of the lowest paths, and a lower one may exist. Moves between sites and conformers are taken to be faster than the step. One calculator jumped between all these structures, which is the likely cause of any warning on its trajectory's energy.", "known_errors": ["Against 15 barriers of small molecules on Ru, Rh, Ir and NiAl, derived from measurements (three are those of functionals that match molecular beams, one of them RPBE), the mean absolute error was 0.41 eV (46% of the mean size) in rev-vdW-DF2, 0.50 (55%) in r²SCAN+rVV10, 0.35 (39%) in optB88-vdW and 0.16 (18%) in RPBE. On average rev-vdW-DF2 put the 7 from the gas 0.56 eV (77%) too low, the 5 splittings on the surface 0.29 eV (31%) too low and the 3 recombinations 0.28 eV (22%) too high. In rev-vdW-DF2, 29 differences between them of over 0.2 eV (0.87 on average) were 58% off, and 86% had the right sign. So rev-vdW-DF2 missed our pass mark (0.2 eV and 25%, with differences under 50% off and 85% right in sign). RPBE met it. Trends between faces are barely tested. No measured case had a halogen, a precursor or a large ligand, or was on Mo or a silicide.", "In all 26 whole reactions that were checked against tabulated enthalpies (of metal halides, carbonyls and RuO₄), all four methods put the way from the gaseous precursor to the film too far uphill, by a mean 1.6 to 1.9 eV a molecule (47% to 57% of the mean size). Their spread doesn't show this error, and how it's shared among the steps is unknown.", "A random 162 steps were searched again on PET-MAD alone, about three times as hard and from another seed. In rev-vdW-DF2 its top was over 0.1 eV lower (about 14% of a typical barrier) in 24, and that much higher in 11. Only 10 of the lower ones were converged saddles that lead to the products, and those were at most 0.5 eV lower.", "As a test of the program alone, VASP made r²SCAN+rVV10 single points on the same structures for 1099 steps of smaller fragments without spin. Its barriers differed from our DFT code's by a mean 0.004 eV (0.6% of their mean size), and by at most 0.03."], "outcome": "The top is a saddle that was converged on DFT's forces, with a negative curvature along its mode. DFT relaxations from its two sides gave the structures before and after it. Those could stop at 0.05 eV/Å, so either may be a shelf and no true minimum.", "top_above_the_reactants_eV": {"rev-vdW-DF2": 0.06, "r²SCAN+rVV10": 0.06, "optB88-vdW": 0.06, "RPBE": 0.06, "range": "0.00 eV, of values near zero (0.00 eV without RPBE)"}, "reaction_energy_eV": {"rev-vdW-DF2": -0.03, "r²SCAN+rVV10": -0.06, "optB88-vdW": -0.02, "RPBE": -0.06, "range": "0.04 eV, of values near zero (0.04 eV without RPBE)", "signs": "too near zero to tell"}, "rates": {"about": "By transition-state theory, at kT/h over the highest in free energy of the top and the two sides, with no tunnelling, diffusion or count of equivalent paths. Where two fragments meet, a constant is per site, and is to be multiplied by both coverages. The adsorbate's atoms vibrate harmonically on a rigid slab, with imaginary modes and those under 50 cm⁻¹ raised to that, which understates the entropy of what is loosely bound.", "°C": [200, 300, 400], "forward": {"rev-vdW-DF2_zero_point_change_to_the_top_eV": 0.0, "rev-vdW-DF2_prefactor_over_the_top_at_300_°C_per_s": "1.6e+12", "log10_rate_constant_per_s": {"rev-vdW-DF2": [11.6, 11.7, 11.8], "r²SCAN+rVV10": [11.5, 11.7, 11.8], "optB88-vdW": [11.6, 11.7, 11.8], "RPBE": [11.6, 11.7, 11.8], "range": [0.1, 0.0, 0.0], "range_without_RPBE": [0.1, 0.0, 0.0]}}, "backward": {"rev-vdW-DF2_zero_point_change_to_the_top_eV": 0.0, "rev-vdW-DF2_prefactor_over_the_top_at_300_°C_per_s": "9.6e+11", "log10_rate_constant_per_s": {"rev-vdW-DF2": [11.0, 11.2, 11.3], "r²SCAN+rVV10": [10.7, 10.9, 11.1], "optB88-vdW": [11.1, 11.2, 11.4], "RPBE": [10.7, 10.9, 11.1], "range": [0.4, 0.3, 0.3], "range_without_RPBE": [0.4, 0.3, 0.3]}}}, "in_rev-vdW-DF2": {"apart": {"Al(CH3)I*": "Al to 3 Cu; I to 3 Cu", "Al(CH3)*": "Al to 3 Cu", "I*": "I to 3 Cu"}, "along_the_path": {"before": {"eV_against_the_top_on_the_structures_mesh": -0.02, "parting_Al1–I6_Å": 2.92, "bonded": "Al to 3 Cu; I to 3 Cu"}, "top": {"eV_against_the_top_on_the_structures_mesh": 0.0, "parting_Al1–I6_Å": 3.35, "bonded": "Al to 4 Cu; I to 3 Cu"}, "after": {"eV_against_the_top_on_the_structures_mesh": -0.05, "parting_Al1–I6_Å": 4.06, "bonded": "Al to 3 Cu; I to 3 Cu"}}, "at_the_top": {"bonds_to_the_slab_Å": {"Al1–Cu(s)": [2.37, 2.39, 2.79, 2.85], "I6–Cu(s)": [2.7, 2.76, 2.77]}, "own_bonds_Å": {"Al1–C2": 1.95, "C2–H3": 1.1, "C2–H4": 1.1, "C2–H5": 1.1}, "bader_charge_e": 0.65, "bader_charges_e": {"Al1": 1.66, "C2": -0.74, "H3": 0.02, "H4": 0.02, "H5": 0.02, "I6": -0.32}, "work_function_eV": {"clean": 5.02, "with_it": 4.57}, "d_band_centre_of_the_bonded_atoms_when_clean_eV": -2.44, "largest_move_of_a_slab_atom_Å": 0.13, "wavenumbers_cm-1": "45i 32 38 70 89 100 107 145 221 618 634 644 1163 1391 1392 2939 3019 3021", "structure_Å": "Al1 0.00 0.00 1.91; C2 -0.08 -0.25 3.85; H3 -0.69 0.54 4.32; H4 -0.54 -1.22 4.08; H5 0.92 -0.23 4.29; I6 1.34 3.04 2.35; Cu(s) 0.01 -2.17 0.06; Cu(s) -1.33 -0.01 -0.05; Cu(s) 1.34 -0.04 -0.07; Cu(s) -0.02 2.13 0.11; Cu(s) 1.28 4.44 0.04; Cu(s) 2.60 2.20 0.04"}}, "run_times": ["a search for a fragment's poses with the learned potential PET-MAD (70 atoms): 922 s on 16 vCPUs (Intel Xeon).", "a search for a step's saddles with the learned potential PET-MAD (70 atoms): 725 s on 16 vCPUs (AMD EPYC).", "rev-vdW-DF2 search for a saddle and its ends in our DFT code, with the learned potential PET-MAD choosing the steps (70 atoms): 334 s on 16 vCPUs (AMD EPYC).", "rev-vdW-DF2 relaxation of a slab in our DFT code (64 atoms): 33 s on 16 vCPUs (AMD EPYC).", "rev-vdW-DF2 single point on a slab in our DFT code, with a search for lower electronic states, 3 runs (64 to 70 atoms): 61 to 364 s each on 16 vCPUs (AMD EPYC, Intel Xeon).", "r²SCAN+rVV10 single point on a slab in our DFT code, with a search for lower electronic states, 2 runs (64 to 70 atoms): 156 to 618 s each on 16 vCPUs (AMD EPYC, Intel Xeon).", "optB88-vdW single point on a slab in our DFT code, with a search for lower electronic states, 2 runs (64 to 70 atoms): 51 to 75 s each on 16 vCPUs (AMD EPYC, Intel Xeon).", "RPBE single point on a slab in our DFT code, with a search for lower electronic states, 2 runs (64 to 70 atoms): 42 to 48 s each on 16 vCPUs (AMD EPYC).", "searches for saddles and their ends with a learned potential, and not DFT (70 atoms): 18 s on one shared H100.", "rev-vdW-DF2 force constants of an adsorbate by finite differences in our DFT code (70 atoms): 953 s on 16 vCPUs (AMD EPYC)."]}